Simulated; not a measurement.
{"material": "amorphous Al₇₈Mg₂₂ oxide", "family": "silicate glasses and oxynitrides", "design": {"base": "Al", "second": "Mg", "second_percent": 22, "third": null, "third_percent": 0, "fourth": null, "fourth_percent": 0, "nitrogen": 0}, "nominal_atomic_percent": {"Al": 32.64, "Mg": 9.21, "O": 58.16}, "method": "One cell of this glass, which learned potentials quenched from the melt and DFT then relaxed. One cell's values scatter about the glass's. Springs kept the hot anions from pairing. So fast a quench leaves more disorder than a real glass has, and the composition may really crystallise or unmix. VASP then calculated the cells in r²SCAN+rVV10 at one k-point, without spin. A cell counts as relaxed if no force is over 0.15 eV/Å. A learned potential proposes how the ions follow a strain or a field, and directions in which it slides are pinned. That can leave one cell's modulus a fifth too high. The moduli are Voigt's averages, an upper bound. Neighbours are counted within 1.32 times the cation's usual distance to its three nearest anions, and their means are over the cations. The mean bond length averages each kind of bond's median. The formation energy is from the elements' crystals and molecules, whose runs had their own cutoff and k-meshes, with no correction. The electrons' responses are plain r²SCAN's. The spectrum is of independent electrons on a finer mesh, with the empty bands raised by HSE06's shift. Tauc's line is fitted where α is 30,000 to 200,000 per cm, and no gap is given where it ends well below the cells' lowest transitions. The index is at 633 nm, from ε∞ in a finite field, with that spectrum's dispersion.", "check_against_measurements": {"summary": "Against measurements on dense films and bulk glasses of oxides and oxynitrides, this method's mean error, and its root-mean-square error in a change, were: density 1% low and 5% (45 cases); Young's modulus 18% low and 21% (29 cases); index 1% high and 3% (34 cases); dielectric constant κ 3% low and 37% (76 cases); Tauc gap 13% low and 23% (31 cases, and 1 with no value). Over amorphous materials of all sorts, they were 1% high and 2% for 50 bond lengths, and 1% high and 13% for 53 coordination numbers. No formation energy or thermal conductivity was compared.", "properties": {"density": {"bar": "met", "least_change_taken_as_resolved": "12%"}, "Young's modulus": {"bar": "missed, with an error in a change of 21% (23% among films), against a bar of 11% and 64% for predicting no change", "least_change_taken_as_resolved": "26%"}, "refractive index": {"bar": "missed, with an error in a change of 4.1% among films, against a bar of 3.5% and 19% for predicting no change", "least_change_taken_as_resolved": "7%"}, "dielectric constant κ": {"bar": "missed, with an error in a change of 37% (45% among films), against a bar of 15% and 90% for predicting no change", "least_change_taken_as_resolved": "57%"}, "Tauc gap": {"bar": "missed, with an error in a change of 23%, against a bar of 9% and 39% for predicting no change", "least_change_taken_as_resolved": "26%"}, "mean bond length": {"bar": "missed, with an error in a change of 2.7% among films, against a bar of 2% and 22% for predicting no change", "least_change_taken_as_resolved": "4%"}, "mean coordination number": {"bar": "missed, with an error in a change of 13% (15% among films), against a bar of 10% and 69% for predicting no change", "least_change_taken_as_resolved": "17%"}}}, "atoms_in_the_cell": {"Al": 32, "Mg": 9, "O": 57}, "density_g_per_cm3": 3.136, "youngs_modulus_gpa": 143.389, "mean_coordination": 4.585, "mean_bond_length_angstrom": 1.853, "formation_energy_ev_per_atom": -3.186, "static_dielectric_constant": 9.148, "refractive_index": 1.675, "tauc_gap_ev": 5.439, "bulk_modulus_gpa": 108.497, "shear_modulus_gpa": 56.023, "electronic_dielectric_constant": 2.763, "hse06_gap_between_levels_at_gamma_ev": 5.464, "failures": [], "structure_from_the_learned_potential": {"cubic_cell_side_angstrom": 10.181, "positions_angstrom": {"Al": [[4.007, 0.621, 3.389], [4.465, 5.66, 1.767], [5.147, 2.269, 5.806], [8.372, 9.038, 2.973], [5.221, 2.584, 8.773], [6.604, 6.164, 3.696], [0.436, 2.353, 1.012], [8.169, 2.415, 9.163], [0.911, 5.632, 7.602], [7.454, 1.064, 6.612], [9.768, 8.934, 7.285], [1.362, 6.395, 2.072], [1.706, 0.948, 9.479], [2.698, 0.806, 6.511], [6.223, 3.795, 1.178], [1.399, 8.131, 9.655], [0.68, 9.434, 4.71], [6.538, 1.735, 3.326], [9.079, 9.788, 10.165], [9.381, 6.388, 4.646], [8.073, 6.305, 8.192], [3.136, 4.061, 7.196], [9.94, 4.941, 0.093], [4.152, 9.835, 9.178], [5.702, 5.758, 6.583], [3.356, 7.882, 3.664], [4.137, 4.098, 4.237], [7.643, 6.842, 1.115], [4.787, 9.219, 6.027], [1.297, 2.289, 3.927], [7.484, 8.208, 5.824], [5.275, 7.103, 9.378]], "Mg": [[8.502, 3.995, 6.014], [1.219, 4.786, 4.952], [2.872, 7.399, 6.854], [5.853, 9.452, 1.728], [2.872, 4.541, 9.885], [3.65, 2.08, 1.237], [1.291, 9.647, 2.092], [8.887, 4.121, 2.767], [0.041, 1.758, 6.584]], "O": [[4.088, 6.262, 0.149], [1.327, 5.106, 0.839], [1.418, 0.869, 5.192], [3.725, 9.615, 7.432], [8.418, 8.646, 1.133], [0.097, 3.134, 5.185], [1.049, 7.856, 1.139], [0.165, 2.799, 2.621], [6.401, 6.893, 5.347], [7.024, 7.579, 2.693], [6.968, 2.014, 5.145], [8.752, 8.039, 4.575], [9.617, 5.711, 8.754], [2.437, 1.182, 2.745], [5.282, 8.797, 9.967], [6.334, 5.55, 1.518], [1.784, 8.561, 3.687], [7.142, 0.068, 3.12], [8.901, 5.611, 1.321], [6.63, 3.138, 9.751], [8.511, 2.492, 7.418], [1.426, 1.026, 7.793], [2.503, 9.565, 9.835], [4.3, 9.097, 2.876], [0.442, 5.939, 3.521], [5.019, 5.424, 3.542], [10.097, 8.916, 9.001], [8.068, 5.227, 4.205], [0.311, 0.618, 0.551], [2.005, 2.432, 0.218], [1.776, 7.003, 8.417], [3.937, 7.881, 5.309], [7.064, 6.796, 9.562], [4.167, 0.474, 5.201], [2.404, 5.505, 6.331], [9.932, 5.657, 6.154], [7.25, 3.049, 2.379], [5.903, 1.76, 7.375], [3.059, 6.476, 2.61], [6.489, 9.571, 6.227], [4.255, 1.345, 9.566], [0.929, 8.554, 6.248], [9.89, 9.914, 3.288], [2.476, 3.681, 4.019], [4.899, 6.91, 7.662], [8.4, 7.769, 7.251], [7.229, 5.138, 7.208], [1.646, 4.163, 8.254], [4.869, 2.515, 4.027], [3.411, 2.418, 6.54], [4.821, 4.328, 5.926], [9.452, 3.21, 10.151], [9.004, 0.116, 6.462], [8.016, 0.718, 9.435], [4.28, 4.02, 8.545], [5.167, 1.152, 2.086], [4.404, 3.879, 1.322]]}}, "structure_relaxed_by_dft": {"cubic_cell_side_angstrom": 10.183, "positions_angstrom": {"Al": [[4.006, 0.621, 3.388], [4.467, 5.661, 1.768], [5.155, 2.296, 5.813], [8.372, 9.044, 2.979], [5.221, 2.585, 8.778], [6.603, 6.164, 3.7], [0.434, 2.348, 1.012], [8.17, 2.42, 9.167], [0.91, 5.633, 7.605], [7.451, 1.07, 6.611], [9.765, 8.941, 7.285], [1.364, 6.392, 2.069], [1.711, 0.949, 9.476], [2.699, 0.804, 6.503], [6.225, 3.792, 1.182], [1.398, 8.134, 9.653], [0.695, 9.442, 4.705], [6.537, 1.735, 3.328], [9.08, 9.785, 10.169], [9.387, 6.392, 4.648], [8.079, 6.319, 8.2], [3.125, 4.047, 7.204], [9.942, 4.941, 0.093], [4.153, 9.838, 9.178], [5.705, 5.752, 6.587], [3.362, 7.88, 3.661], [4.137, 4.092, 4.233], [7.646, 6.844, 1.122], [4.784, 9.222, 6.021], [1.286, 2.292, 3.925], [7.479, 8.207, 5.821], [5.279, 7.101, 9.383]], "Mg": [[8.503, 4.006, 6.022], [1.224, 4.787, 4.951], [2.876, 7.393, 6.855], [5.85, 9.46, 1.727], [2.873, 4.538, 9.886], [3.645, 2.078, 1.238], [1.286, 9.645, 2.092], [8.887, 4.117, 2.774], [0.041, 1.764, 6.587]], "O": [[4.092, 6.257, 0.15], [1.329, 5.103, 0.837], [1.413, 0.879, 5.189], [3.737, 9.626, 7.432], [8.434, 8.641, 1.142], [0.089, 3.143, 5.186], [1.056, 7.855, 1.139], [0.159, 2.799, 2.619], [6.4, 6.889, 5.352], [7.017, 7.581, 2.695], [6.967, 2.018, 5.146], [8.744, 8.037, 4.571], [9.623, 5.718, 8.757], [2.43, 1.179, 2.74], [5.272, 8.793, 9.976], [6.34, 5.545, 1.521], [1.796, 8.573, 3.682], [7.138, 0.069, 3.128], [8.909, 5.614, 1.324], [6.628, 3.134, 9.758], [8.512, 2.503, 7.422], [1.428, 1.021, 7.787], [2.501, 9.565, 9.824], [4.306, 9.097, 2.874], [0.446, 5.944, 3.519], [5.02, 5.417, 3.543], [10.095, 8.913, 9.002], [8.072, 5.232, 4.207], [0.314, 0.614, 0.548], [2.003, 2.432, 0.218], [1.78, 7.002, 8.416], [3.932, 7.88, 5.311], [7.07, 6.806, 9.571], [4.152, 0.467, 5.195], [2.42, 5.493, 6.333], [9.952, 5.664, 6.154], [7.252, 3.049, 2.382], [5.905, 1.766, 7.377], [3.06, 6.47, 2.611], [6.487, 9.577, 6.22], [4.25, 1.347, 9.569], [0.927, 8.568, 6.244], [9.892, 9.916, 3.293], [2.474, 3.676, 4.019], [4.9, 6.902, 7.667], [8.397, 7.775, 7.249], [7.236, 5.148, 7.216], [1.639, 4.159, 8.255], [4.867, 2.506, 4.028], [3.416, 2.416, 6.541], [4.851, 4.311, 5.918], [9.45, 3.213, 10.157], [8.999, 0.127, 6.478], [8.022, 0.721, 9.439], [4.277, 4.019, 8.543], [5.165, 1.156, 2.082], [4.404, 3.878, 1.32]]}}, "run_times": ["melt and quench on the learned potential PET-MAD-S 1.6 (with VASP's single points, to correct its pressure), 6 runs (98 atoms): 5,177 to 6,874 s each on 4 vCPUs (AMD EPYC).", "r²SCAN+rVV10 relaxation in VASP, 6 runs (98 atoms): 170 to 338 s each on 16 vCPUs (AMD EPYC, Intel Xeon).", "r²SCAN response to a field in VASP, 4 runs (98 atoms): 381 to 921 s each on 16 vCPUs (AMD EPYC, Intel Xeon).", "r²SCAN+rVV10 force constants in VASP, 4 runs (98 atoms): 360 to 636 s each on 16 vCPUs (AMD EPYC, Intel Xeon).", "r²SCAN+rVV10 elastic constants in VASP, 6 runs (98 atoms): 518 to 887 s each on 16 vCPUs (AMD EPYC, Intel Xeon).", "HSE06 levels in VASP, 4 runs (98 atoms): 91 to 111 s each on 16 vCPUs (AMD EPYC, Intel Xeon).", "r²SCAN optical spectrum in VASP, 4 runs (98 atoms): 332 to 434 s each on 16 vCPUs (AMD EPYC)."]}